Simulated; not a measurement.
{"formula": "NaInNpBr6", "space_group": "P-31c", "property": "relaxed structure and formation energy", "method": {"name": "r²SCAN+rVV10", "program": "dft", "known_error": "On compounds of Pa to Cm in our tests, with or without rVV10, it missed over 50 measured formation enthalpies by 0.07 to 0.08 eV per atom and 147 volumes by 2.2% on average."}, "notes": ["A learned potential took the relaxation's first steps, and DFT finished it. No distortion of lower symmetry was looked for, except any that an order of spins or orbitals brings, so the crystal may be unstable against one.", "The values with spin–orbit coupling rest on a further run, with no atom moved and the spins started along c. All the others leave it out. With Pa to Cm we haven't tested the coupling's effect on the formation energy against measurement, and it can differ much between functionals and between programs.", "The hull is built from a list of measured and predicted phases of these elements, in the same method. Most of those were relaxed by a learned potential and then loosely by DFT, which in a few left the potential's cell as it was.", "In our tests the cohesive energies of Th to Cm missed by up to 1 eV per atom.", "The formation energy is relative to bcc Na, fcc In, α-Np and solid Br₂.", "Our list of phases has no other structure of this formula, so none was compared.", "A partly filled 5f shell has several states in r²SCAN, and a calculation can end in one that is up to 0.1 eV per atom above the lowest, with another gap and another ranking of the magnetic orders.", "The moments on neptunium are the spins alone, without the orbital moment, which opposes the spin and is usually as large or larger. The real moments on neptunium, and their order, may be quite different, or they may vanish.", "Neptunium has no stable isotope, so this crystal is radioactive.", "r²SCAN+rVV10 can choose the wrong magnetic order, or give one to a crystal that really has none."], "caution": "Some of these results are doubtful; see the notes after them.", "values": {"formation_energy_eV_per_atom": -1.468, "energy_above_hull_meV_per_atom": 107, "cohesive_energy_eV_per_atom": 3.42, "band_gap_eV": 0.72, "gap_is_direct": false, "least_direct_gap_eV": 0.96, "density_g_per_cm3": 4.52, "volume_Å3_per_atom": 34.89, "magnetic_order": "ferromagnetic", "kind_of_order_is_decided_in_this_method": false, "net_moment_μB_per_formula_unit": 3.0, "formation_energy_with_spin_orbit_eV_per_atom": -1.46, "band_gap_with_spin_orbit_eV": 0.69, "dimensions_of_bonding": 3, "is_polar": false, "nearest_neighbours_Å": {"Np–Br": 2.77, "Na–Br": 2.93, "In–Br": 3.19}, "neighbours": {"Na": "6 Br at 2.93 Å [NaBr₆ octahedron, angles 81 to 94°]", "In": "6 Br at 3.19 Å [InBr₆ octahedron, angles 87 to 93°]", "Np": "6 Br at 2.77 Å [NpBr₆ octahedron, angles 86 to 94°]", "Br": "1 Np at 2.77 Å, 1 Na at 2.93 Å and 1 In at 3.19 Å"}, "lowest_mixture_of_other_formulas": [{"formula": "NpBr3", "space_group": "P6_3/m", "share_of_atoms": 0.333, "formation_energy_eV_per_atom": -1.952, "structure_is_from": "the Materials Project"}, {"formula": "InBr3", "space_group": "C2/m", "share_of_atoms": 0.222, "formation_energy_eV_per_atom": -1.007, "structure_is_from": "the Materials Project"}, {"formula": "NaBr", "space_group": "Fm-3m", "share_of_atoms": 0.222, "formation_energy_eV_per_atom": -1.8, "structure_is_from": "the Materials Project"}, {"formula": "In2NpBr5", "space_group": "Pnma", "share_of_atoms": 0.222, "formation_energy_eV_per_atom": -1.352, "structure_is_from": "Alexandria"}], "energy_above_that_mixture_meV_per_atom": 107}, "structure": {"cell": {"a": 7.363, "c": 13.378}, "sites": [["Na", "2c", "1/3", "2/3", 0.25], ["In", "2b", 0, 0, 0], ["Np", "2d", "2/3", "1/3", 0.25], ["Br", "12i", 0.0162, 0.3703, 0.63]], "relaxed_in": "r²SCAN+rVV10", "before_relaxation": {"source": "a calculated one from the Alexandria database", "space_group": "P-31c", "cell": {"a": 7.525, "c": 13.902}, "sites": [["Na", "2c", "1/3", "2/3", 0.25], ["In", "2b", 0, 0, 0], ["Np", "2d", "2/3", "1/3", 0.25], ["Br", "12i", 0.0231, 0.3722, 0.6344]]}}, "notes_on_the_results": {"notes": ["Another state ties with parallel spins, which are shown by convention.", "Through its 6 Br, Na shares edges with 3 Np, and corners with 6 In. Through its 6 Br, In shares corners with 6 Na and 6 Np. Through its 6 Br, Np shares edges with 3 Na, and corners with 6 In.", "The magnetic order is undecided, since the lowest states are too close to rank with confidence.", "The gap depends on the order: in r²SCAN+rVV10 and on the same k-points, another state, with opposed spins and no net moment, has a gap that is 0.11 eV wider.", "The band gap runs from the top of the valence bands at Γ in the minority spin to the bottom of the conduction bands at a point near k = (0.33, 0.33, 0.33) in the other. The least direct gap within one spin lies at Γ. r²SCAN puts the filled 5f levels of neptunium too high and the empty ones too low, so the real gap may be much wider than r²SCAN's, as it was by 1.5 to 2 eV in our tests of three dioxides. Here k is in the reciprocal axes of the conventional cell."]}, "run_times": {"relaxation_and_ground_state": ["The learned potential PET-OMat, first guess at the structure, which DFT may not use (18 atoms): 8 s on 4 vCPUs (AMD EPYC).", "r²SCAN+rVV10 single point (18 atoms, 18 k-points, spin-polarised): 98 s on 4 vCPUs (Intel Xeon).", "r²SCAN+rVV10 single point, 7 runs (spin-polarised): from 28 s (18 atoms, 96 k-points) to 4.1 min (36 atoms, 16 k-points, light settings) on 16 vCPUs, summing to 9.8 min.", "r²SCAN+rVV10 relaxation, 5 runs (spin-polarised): from 1.7 min (18 atoms, 75 k-points, 2 steps) to 5.7 min (36 atoms, 54 k-points, 2 steps) on 16 vCPUs (Intel Xeon), summing to 18 min.", "r²SCAN+rVV10 single point with band energies, 3 runs (18 atoms, spin-polarised): from 22 s (32 k-points, bands at 11 k-points) to 96 s (108 k-points, bands at 22 k-points) on 16 vCPUs, summing to 3.4 min.", "r²SCAN+rVV10+SOC single point with band energies (18 atoms, 32 k-points, bands at 11 k-points): 5.8 min on 16 vCPUs (Intel Xeon).", "Together these used 10 vCPU-hours."]}}